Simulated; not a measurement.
{"formula": "RbMgAsI6", "space_group": "P312", "property": "point defect", "of": {"defect": "Li on Mg's site"}, "method": {"name": "HSE06 supercell at one k-point, with the atoms held where r²SCAN+rVV10 left them after a search in PBEsol, and corrected for its size", "program": "VASP 6.6.1, with our DFT code for the band gap and the permittivities, and pydefect 0.10.1 for the correction", "known_error": "Only two deep acceptors' levels were checked, which were 0.06 and 0.13 eV deeper than measured; it binds localised holes less deeply than our study in r²SCAN, by up to 2 eV in the widest gaps."}, "notes": ["Charges from +1 to −1 were calculated, in a supercell of 54 atoms whose images lie 12.9 Å apart. There, at one mean-value k-point, away from Γ, VASP relaxed nine defect structures with PBEsol, and then, with r²SCAN+rVV10, the best at each charge that the defect held. A relaxation stops, often at its first step in the second functional, once it is predicted to gain under 4 meV more in the first or 8 meV in the second, and that gain is counted. One that runs out of steps may have up to 50 meV left. The size correction (after Kumagai and Oba) uses a static permittivity of 5.6 to 13.1 by axis.", "Only the nearest neighbours are listed, so longer bonds may be left out.", "The remaining notes are on the crystal's structure and ground state.", "The gap of a halide in r²SCAN+rVV10 is typically 25 to 35% too narrow, by our tests.", "With spin–orbit coupling a gap in r²SCAN+rVV10 is usually too narrow, so it needn't be nearer the real one than the gap without."], "caution": "Some of these results are doubtful; see the notes after them.", "values": {"host_band_gap_eV": 3.22, "stable_charges": [0, -1], "further_charges_may_be_stable": true, "transition_levels": [{"charges": "0/-1", "above_valence_band_eV": 0.66, "below_conduction_band_eV": 2.56}]}, "structure": {"cell": {"a": 7.432, "c": 7.933}, "sites": [["Rb", "1a", 0, 0, 0], ["Mg", "1d", "1/3", "2/3", 0.5], ["As", "1f", "2/3", "1/3", 0.5], ["I", "6l", 0.3695, 0.003, 0.7104]], "relaxed_in": "r²SCAN+rVV10", "starting_structure": "a calculated one from the Alexandria database"}, "ground_state": {"method": "r²SCAN+rVV10", "program": "our DFT code", "energy_above_hull_meV_per_atom": 56, "magnetic_order": "none"}, "notes_on_the_results": {"notes": ["VASP then ran HSE06 on two of the defect's structures and on the perfect cell, with the atoms held. Those are the states that were stable in r²SCAN or might become so, and the hybrid hasn't tested any other charge. The valence-band top is the perfect cell's highest level, moved by r²SCAN's step from its k-point to the true top, and the gap of 3.2 eV is HSE06's by our DFT code. These values leave out spin–orbit coupling, which narrows the ground state's gap by 0.27 eV.", "As the Fermi level rises through the gap, the defect's charge goes from 0 to −1. (0/−1) lies 0.66 eV above the valence-band top and 2.56 eV below the conduction-band bottom. No positive state was found to be stable in the gap (but no starting structure put a second hole into the first one's distortion).", "Counting from the valence-band top, the study from r²SCAN+rVV10's energies, in the same gap, has (0/−1) at 1.20 eV. That study's energy at a charge of 0 isn't plain r²SCAN's, whose self-interaction tends to spread a carrier. The trapped hole's energy is taken from its orbital, as calculated in the same structure without that carrier.", "At a charge of −1, it has 6 I at 2.93 Å, where Mg had 6 I at 2.90 Å. At a charge of 0, with one unpaired electron and 91% of the atoms' spin on two I, it has 5 I at 2.80 to 3.19 Å, where Mg had 6 I at 2.90 Å (of which 1 I is now 3.79 Å away), and lies 0.5 Å off the site, and two I have formed a bond of 3.28 Å.", "With self-interaction taken out, the study in r²SCAN traps a hole 1.20 eV from the valence-band top, at a charge of 0. Methods can differ by half an eV or more on such a carrier, even on one structure.", "HSE06 often makes so wide a gap too narrow, by a few tenths of an eV or, in the widest, by over 2 eV, so levels may lie further from one edge or both than is given, and one just inside the true gap may be missed."]}, "run_times": {"this_property": ["Our DFT code, r²SCAN single point, 2 runs (9 atoms): 11 s (3×3×3 k-mesh) and 23 s (5×5×5 k-mesh) on 4 vCPUs (Intel Xeon).", "Our DFT code, r²SCAN single point with band energies, 4 runs (9 atoms): from 13 s (4×4×4 k-mesh, bands at 4 k-points) to 30 s (3×3×3 k-mesh, bands at 36 k-points) on 4 vCPUs (Intel Xeon), summing to 1.7 min.", "Our DFT code, HSE06 single point with band energies (9 atoms, 3×3×3 k-mesh, bands at 4 k-points): 74 s on 16 vCPUs (Intel Xeon).", "Our DFT code, r²SCAN DFPT Γ-point phonons, permittivity and Born charges with their ground state (9 atoms, 4×4×4 k-mesh, further k-points of its own for the field's response): 75 s on 16 vCPUs (Intel Xeon).", "pydefect, finite-size charge corrections, 16 runs: 2 to 4 s each on 4 vCPUs, summing to 42 s.", "Its runs, timed or not, include those on the perfect crystal, and the semilocal search for the defect's structures."]}}